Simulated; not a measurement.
{"formula": "NbCo4Ga", "space_group": "F-43m", "property": "relaxed structure and formation energy", "method": {"name": "r²SCAN", "program": "dft", "known_error": "On magnetic metals in our tests, it missed measured formation enthalpies by 0.08 eV per atom and volumes by 2% on average. Its competing phases and elements may have used any of our builds. Put on one zero, their energies agreed within 0.13 meV per atom in nine of ten, but about one magnetic run in fifty ended in another state."}, "notes": ["A learned potential took the relaxation's first steps, and DFT finished it. No distortion of lower symmetry was looked for, except any that an order of spins or orbitals brings, so the crystal may be unstable against one.", "The hull is built from a list of measured and predicted phases of these elements, in the same method. Most of those were relaxed by a learned potential and then loosely by DFT, which in a few left the potential's cell as it was.", "In our tests the cohesive energies of 22 transition metals missed by 0.4 eV per atom on average, and a compound carries its elements' errors in proportion.", "The states at the Fermi level are averaged over about 0.1 eV.", "The formation energy is relative to bcc Nb, ferromagnetic fcc Co (lower in r²SCAN than its usual form) and α-Ga.", "Our list of phases has no other structure of this formula, so none was compared.", "r²SCAN puts the magnetic metals Cr, Fe and Co too low in energy beside many of their compounds, so one that has been made can seem unstable, most of all where that element is among its competing phases. In our tests, the formation energies of CoSb, Co₂P, Zr₂Co, HfCo₂, FeGe, FeSi and Cr₃Si lay about 0.1 to 0.2 eV per atom above measured ones, but those of Pt's alloys with Cr or Fe (CrPt₃, FePt, FePt₃ and Fe₃Pt) lay about as far below.", "r²SCAN can give a metal moments that are too large, or that the real one lacks, and can choose the wrong order."], "values": {"formation_energy_eV_per_atom": -0.064, "energy_above_hull_meV_per_atom": 166, "cohesive_energy_eV_per_atom": 4.76, "band_gap_eV": 0.0, "states_at_fermi_level_per_eV_per_atom": 0.89, "unenhanced_sommerfeld_coefficient_mJ_per_K2_per_mol_of_atoms": 2.09, "density_g_per_cm3": 8.83, "volume_Å3_per_atom": 12.49, "magnetic_order": "ferromagnetic", "kind_of_order_is_decided_in_this_method": true, "net_moment_μB_per_formula_unit": 6.03, "dimensions_of_bonding": 3, "is_polar": false, "nearest_neighbours_Å": {"Co–Co": 2.36, "Co–Ga": 2.77, "Nb–Co": 2.77}, "neighbours": {"Nb": "12 Co at 2.77 Å and 4 Ga at 2.90 Å", "Co": "6 Co (3 at 2.36 and 3 at 2.37 Å), 3 Nb at 2.77 Å and 3 Ga at 2.77 Å [icosahedron]", "Ga": "12 Co at 2.77 Å and 4 Nb at 2.90 Å"}, "lowest_mixture_of_other_formulas": [{"formula": "Co2NbGa", "space_group": "Fm-3m", "share_of_atoms": 0.667, "formation_energy_eV_per_atom": -0.344, "structure_is_from": "the Materials Project"}, {"formula": "Co", "share_of_atoms": 0.333}], "energy_above_that_mixture_meV_per_atom": 166}, "structure": {"cell": {"a": 6.693}, "sites": [["Nb", "4a", 0, 0, 0], ["Co", "16e", 0.6251, 0.6251, 0.6251], ["Ga", "4c", 0.25, 0.25, 0.25]], "relaxed_in": "r²SCAN", "before_relaxation": {"source": "a calculated one from the Alexandria database", "space_group": "F-43m", "cell": {"a": 6.65}, "sites": [["Nb", "4a", 0, 0, 0], ["Co", "16e", 0.6241, 0.6241, 0.6241], ["Ga", "4c", 0.25, 0.25, 0.25]]}}, "run_times": {"relaxation_and_ground_state": ["The learned potential PET-OMat, first guess at the structure, which DFT may not use (6 atoms): 10 s on 4 vCPUs (AMD EPYC).", "r²SCAN single point, 2 runs (6 atoms, spin-polarised): 13 s (5×5×5 k-mesh) and 20 s (432 k-points, light settings) on 4 vCPUs (Intel Xeon).", "r²SCAN relaxation (6 atoms, 8×8×8 k-mesh, spin-polarised, 6 steps): 19 s on 4 vCPUs (AMD EPYC).", "r²SCAN relaxation, 4 runs (spin-polarised): from 7 s (6 atoms, 8×8×8 k-mesh, 2 steps) to 23 s (12 atoms, 256 k-points, 6 steps) on 16 vCPUs (AMD EPYC), summing to 68 s.", "r²SCAN single point, 12 runs: from 6 s (6 atoms, 432 k-points, light settings) to 59 s (12 atoms, 216 k-points, spin-polarised, light settings) on 4 vCPUs, summing to 4.8 min.", "r²SCAN single point, 2 runs (12 atoms, spin-polarised): 22 s (864 k-points) and 26 s (784 k-points) on 16 vCPUs (AMD EPYC).", "r²SCAN single point with band energies (6 atoms, 12×12×12 k-mesh, bands at 108 k-points, spin-polarised): 59 s on 4 vCPUs (Intel Xeon).", "Together these used 58 vCPU-minutes."]}}